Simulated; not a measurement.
{"formula": "Cs2PaI5F", "space_group": "I4mm", "property": "orbital make-up of the electronic states", "method": {"name": "r²SCAN+rVV10, with Löwdin's projections of the states", "program": "our DFT code", "known_error": "In our tests on 61 crystals, our DFT code and VASP agreed within 0.05 eV on a centre and 1 point on a share nine times in ten, but another choice of orbitals often changes a share by 10 to 60% of itself, and typically moves a centre by 0.1 eV, or by 0.3 for an early metal's d and 0.7 for a metal's p."}, "notes": ["Our DFT code projects the states on free atoms' orbitals, made orthogonal by Löwdin's method, and our own script averages over energy, so counts and shares are approximate.", "A shell's centre is the mean energy of the middle 80% of its filled states, over all its element's atoms, and its marks are the means around their 10% and 90% points. Its count includes its share of the bonds, so a formally empty shell has one too.", "What a shell has below the lowest energy that is counted, as in the 2s bands of N, O and F, is left out, so its count can be short.", "Energies are from the valence-band top, and states are counted down to −12 eV, or −17 for Cs 5p. A shell may have gaps between its marks, so its centre is a mean and needn't be a level. Weight in a distant band can pull a mark far out, and the centre too.", "In reality the 5f states of Pa are much changed by spin–orbit coupling and by correlation, which are left out, so their figures are only a rough guide.", "The shares of the highest filled and the lowest empty state are means over any states that are degenerate with them. Those within 0.3 eV can differ, since a flatter band nearby can outweigh that state.", "The rest of the states lies in shells that aren't named, such as most elements' outer s, or in no orbital, as between the atoms. Most metals' empty p shells aren't projected on, so their neighbours' counts and shares take in part of that weight.", "The empty d shell of Cs isn't projected on, so the other atoms' shares take in part of that weight.", "The d shell of Pa is wide enough to take in part of the neighbours' states, so its weight in the filled states can be too high.", "These states are calculated without spin–orbit coupling, which would split Cs 5p and I 5p.", "The remaining notes are on the crystal's structure and ground state.", "Few compounds of Pa have been made, so a missing competing phase is likelier than usual.", "A partly filled 5f shell has several states in r²SCAN, and a calculation can end in one that is up to 0.1 eV per atom above the lowest, with another gap and another ranking of the magnetic orders.", "r²SCAN puts the filled 5f levels of protactinium too high and the empty ones too low, so the real gap may be much wider than r²SCAN's, as it was by 1.5 to 2 eV in our tests of three dioxides.", "With spin–orbit coupling a gap in r²SCAN+rVV10 is usually too narrow, so it needn't be nearer the real one than the gap without.", "r²SCAN+rVV10 can choose the wrong magnetic order, or give one to a crystal that really has none."], "caution": "The crystal's structure or ground state is in some doubt; see the notes after the results.", "values": {"filled_shells": {"Cs 5p": {"electrons_per_atom": 6.0, "centre_eV": -9.18, "lower_mark_eV": -9.2, "upper_mark_eV": -9.1}, "Pa 6d": {"electrons_per_atom": 1.8, "centre_eV": -3.92, "lower_mark_eV": -6.4, "upper_mark_eV": -2.6}, "Pa 5f": {"electrons_per_atom": 1.9, "centre_eV": -1.15, "lower_mark_eV": -4.6, "upper_mark_eV": 0.0}, "I 5p": {"electrons_per_atom": 5.4, "centre_eV": -2.89, "lower_mark_eV": -3.9, "upper_mark_eV": -2.0}, "F 2p": {"electrons_per_atom": 5.3, "centre_eV": -6.38, "lower_mark_eV": -6.5, "upper_mark_eV": -6.2}}, "shares_within_0.3_eV_of_the_valence_band_top_percent": {"Pa 5f": 100}, "shares_within_0.3_eV_of_the_conduction_band_bottom_percent": {"Pa 5f": 87, "I 5p": 9, "Pa 6d": 1, "the rest": 3}, "shares_of_the_highest_filled_state_percent": {"Pa 5f": 100}, "shares_of_the_lowest_empty_state_percent": {"Pa 5f": 86, "I 5p": 9, "Pa 6d": 1, "the rest": 3}}, "structure": {"cell": {"a": 8.542, "c": 11.087}, "sites": [["Cs", "4b", 0, 0.5, 0], ["Pa", "2a", 0, 0, 0.2427], ["I", "2a", 0, 0, 0.514], ["I", "8c", 0.2533, 0.2533, 0.2514], ["F", "2a", 0, 0, 0.0567]], "relaxed_in": "r²SCAN+rVV10", "starting_structure": "a calculated one from the Alexandria database"}, "ground_state": {"method": "r²SCAN+rVV10", "program": "our DFT code", "energy_above_hull_meV_per_atom": 48, "magnetic_order": "antiferromagnetic", "kind_of_order_is_decided_in_this_method": false}, "notes_on_the_results": {"notes": ["The highest energy at which Cs 5p holds most of the states is −9.08 eV, and the next band begins 2.55 eV above that.", "The remaining notes are on the crystal's structure and ground state.", "The ground state's moments on protactinium are the spins alone, without the orbital moments that spin–orbit coupling brings. The real moments on protactinium, and their order, may be quite different, or they may vanish.", "The magnetic order is undecided, since the lowest states are too close to rank with confidence. The spins lie 8.2 Å or more apart and hardly couple, so they would be paramagnetic at all but the lowest temperatures.", "The gap depends on the order: in r²SCAN+rVV10 and on the same k-points, another state, with a net moment of 1.0 μB per formula unit, has a gap that is 0.06 eV narrower."]}, "run_times": {"this_property": ["Our DFT code, r²SCAN+rVV10 single point with density of states (18 atoms, 3×3×3 k-mesh, 245-point k-mesh for the density of states, spin-polarised): 95 s on 16 vCPUs (AMD EPYC)."]}}